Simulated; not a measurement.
{"formula": "La2MnIr3P4", "space_group": "P-4m2", "property": "magnetic ground state among collinear orders", "method": {"name": "r²SCAN", "program": "dft", "known_error": "On metals of V to Ni other than oxides and halides in our tests, it told rightly whether a magnet has a net moment or is an antiferromagnet in 82 of 96, made strong magnets' net moments 14% too large on average, and gave moments to 13 of 22 that have no magnetic order. Its competing phases and elements may have used any of our builds. Put on one zero, their energies agreed within 0.13 meV per atom in nine of ten, but about one magnetic run in fifty ended in another state."}, "notes": ["The moments are spins alone, and a site's is that within a sphere whose radius is about 0.4 of its atom's shortest bond.", "The values with spin–orbit coupling rest on a further run, with no atom moved and the spins started along c. All the others leave it out.", "Plain r²SCAN's moments in the antiferromagnetic metals that we tested were about right where the measured ones are large, but 1 to 2 μB too high where those are about 2 μB or less. Plain r²SCAN also gives moments, small or large, to many metals that have no magnetic order."], "caution": "Some of these results are doubtful; see the notes after them.", "values": {"magnetic_order": "antiferromagnetic", "kind_of_order_is_decided_in_this_method": true, "net_moment_μB_per_formula_unit": 0.0, "site_moments_μB": {"Mn": [3.55, -3.55]}, "with_spin_orbit": {"sizes_of_spin_moments_μB": {"Mn": 3.53}}, "without_it_on_the_same_k_points": {"sizes_of_spin_moments_μB": {"Mn": 3.54}}, "list_of_orders": [{"order": "the ground state's order (spins opposed in all of the Mn–Mn pairs at 4.23 Å and all at 9.68 Å)", "energy_meV_per_magnetic_atom": -44}, {"order": "spins opposed in all of the Mn–Mn pairs at 4.23 Å and none at 9.68 Å", "energy_meV_per_magnetic_atom": -41}, {"order": "spins opposed in half of the Mn–Mn pairs at 4.23 Å and all at 9.68 Å", "energy_meV_per_magnetic_atom": -34}, {"order": "spins opposed in half of the Mn–Mn pairs at 4.23 Å and none at 9.68 Å", "energy_meV_per_magnetic_atom": -27}, {"order": "parallel spins", "energy_meV_per_magnetic_atom": 0}]}, "structure": {"cell": {"a": 4.233, "c": 9.643}, "sites": [["La", "2g", 0, 0.5, 0.2593], ["Mn", "1a", 0, 0, 0], ["Ir", "1b", 0.5, 0.5, 0], ["Ir", "2g", 0, 0.5, 0.6086], ["P", "1c", 0.5, 0.5, 0.5], ["P", "1d", 0, 0, 0.5], ["P", "2g", 0, 0.5, 0.8645]], "relaxed_in": "r²SCAN", "starting_structure": "a calculated one from the Alexandria database"}, "ground_state": {"method": "r²SCAN", "program": "dft", "energy_above_hull_meV_per_atom": 4}, "notes_on_the_results": {"notes": ["By their coarse meshes of k-points, the list's energies can be several meV off.", "Spins are opposed in all of the Mn–Mn pairs at 4.23 Å and in none at 5.99 Å. The spins form alternating (111) layers, 2.9 Å apart.", "This is the lowest state found from six collinear starts. The list's distances and energies, per Mn, are from rougher runs with fewer k-points, on the structure relaxed from parallel spins. With the two compared states relaxed and with the full k-points, this state lies 45 meV per Mn below parallel spins. The list leaves out further states, from +13.9 up."]}}